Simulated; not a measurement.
{"formula": "Ti5Cr7", "space_group": "P-3m1", "property": "Bader charges", "method": {"name": "r²SCAN, with Bader's analysis of the density", "program": "our DFT code", "known_error": "In our tests on over 100 crystals, our DFT code's and VASP's mean charges of an element differed by 0.01 e in the median, and by about 0.3 e at most, in perchlorates, where our DFT code's match a calculation with all the electrons."}, "notes": ["Sites are numbered by element in the order of the structure's list, and are given only where an element's atoms differ by 0.05 e or more.", "A Bader charge is not an oxidation state: in a salt it's usually smaller, and in an alloy it also counts how the atoms share the space.", "Our own script averages the atoms' charges, and gives any maximum of the density on a bond between two like atoms of a non-metal or metalloid to those atoms.", "Electrons between the atoms, as in an electride, count as an atom's unless the density has a maximum there.", "The remaining notes are on the crystal's structure and ground state.", "r²SCAN puts the magnetic metals Cr, Fe and Co too low in energy beside many of their compounds, so one that has been made can seem unstable, most of all where that element is among its competing phases.", "r²SCAN can give a metal moments that are too large, or that the real one lacks, and can choose the wrong order."], "caution": "The crystal's structure or ground state is in some doubt; see the notes after the results.", "values": {"mean_charges_e": {"Ti": 1.08, "Cr": -0.77}, "charges_of_unlike_sites_e": {"Ti1": 0.63, "Ti2": 1.12, "Ti3": 1.27, "Cr1": -0.69, "Cr2": -0.79}, "mean_basin_volumes_Å3": {"Ti": 11.2, "Cr": 15.7}}, "structure": {"cell": {"a": 4.89, "c": 7.999}, "sites": [["Ti", "1a", 0, 0, 0], ["Ti", "2d", "1/3", "2/3", 0.065], ["Ti", "2d", "1/3", "2/3", 0.439], ["Cr", "1b", 0, 0, 0.5], ["Cr", "6i", 0.1718, 0.8282, 0.7411]], "relaxed_in": "r²SCAN", "starting_structure": "a guess, made by putting other elements into another crystal's structure, and relaxing or resizing it with learned potentials"}, "ground_state": {"method": "r²SCAN", "program": "our DFT code", "energy_above_hull_meV_per_atom": 146, "magnetic_order": "antiferromagnetic"}, "notes_on_the_results": {"notes": ["The remaining notes are on the crystal's structure and ground state.", "In its magnetic order, a distortion strains the crystal by up to 0.3%, which is averaged out in the structure that is given."]}, "run_times": {"this_property": ["Our DFT code, r²SCAN single point with Bader charges (12 atoms, 576 k-points, spin-polarised): 1.7 min on 16 vCPUs (AMD EPYC)."]}}